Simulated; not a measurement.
{"material": "Au(001) on MoB(110) (α-MoB structure)", "family": "metal films on borides", "design": {"metal": "Au(001)", "substrate": "MoB(110)"}, "interface": "Au(001) on MoB(110) (α-MoB structure)", "metal_structure": "fcc", "model": "A clean film on a clean face, at 0 K. It is strained to a common cell with at least six of its atoms to a layer, and never to a smaller one or a multiple of that, even where the two lattices match, so it usually meets the face at many different sites. The work of adhesion is the work to part them, or twice the metal's surface energy if that is less. The contact angle follows from it by the Young–Dupré equation.", "method": "r²SCAN+rVV10 with PAW at 450 eV, in the DFT code. The learned potential PET-MAD searched for the face's reconstruction and the film's placing, and DFT relaxed the lowest that it found, with the ceramic's lower half held and the film's outer layers rigid. There is no dipole correction. Each material's crystal and surface energy, and an insulator's band edges, were calculated once beforehand, and aren't among this design's timed runs.", "check_against_measurements": {"summary": "The work of adhesion was compared with published wetting, mostly read at second hand (Samsonov 1973, Passerone 2006 and 2007, and others). Nearly all is of liquid drops, whose works were divided by 0.78, the median ratio of the liquids' measured tensions to the calculated surface energies. On 18 pairs, changes were 1.21 J/m² off, against 1.36 for predicting none. All 18 were calculated to wet fully, though 13 were measured at over 90°, perhaps on oxidised faces. Each value is then twice the metal's surface energy, whatever the substrate. With one disputed pair, Cu on TiB₂, the method is no better than predicting no change. The height is unchecked. Those pairs are all on TiB₂, ZrB₂ and HfB₂, so the other borides are unchecked, as are films of Sb, Bi and compounds.", "properties": {"work of adhesion": {"bar": "missed, with an error in a change of 1.21 J/m² where at most 0.45 was allowed, and 55% of signs right where 80% were needed", "least_change_taken_as_resolved": "1.3 J/m²"}}}, "work_of_adhesion_J_per_m2": 2.66, "work_to_part_J_per_m2": 2.66, "work_to_part_before_sides_relax_J_per_m2": 3.03, "work_to_part_by_PET_MAD_J_per_m2": 2.01, "given_back_as_sides_relax_J_per_m2": {"film": 0.27, "ceramic": 0.11}, "contact_angle_degrees": 25, "metal_surface_energy_J_per_m2": 1.39, "ceramic_surface_energy_mean_of_both_faces_J_per_m2": 3.14, "first_layer_above_highest_ceramic_atom_angstrom": 1.8, "first_layer_to_nearest_ceramic_atom": {"Au–Mo": {"least_angstrom": 2.65, "mean_angstrom": 2.81, "film_atoms": 9, "film_atoms_near_the_least": 7, "near_means_within_angstrom": 0.35}, "Au–B": {"least_angstrom": 2.24, "mean_angstrom": 2.44, "film_atoms": 9, "film_atoms_near_the_least": 7, "near_means_within_angstrom": 0.35}}, "in_the_top_angstrom_of_a_cell_of_the_bare_face": "4 B and 2 Mo", "area_angstrom2": 74.5, "film_principal_strains": [0.0357, -0.0492], "angle_as_laid_between_film_shortest_in_plane_bond_and_face_shortest_repeat_degrees": 19.3, "k_mesh": [3, 3, 1], "crystals": ["MoB is indexed in I41/amd, with a = 3.111 Å, c = 16.931 Å, as DFT relaxed it. It started from the Crystallography Open Database's entry 9008953, which PET-MAD relaxed first."], "structure_relaxed_by_PET_MAD": {"cell_angstrom": [[-7.64, -4.259, 0.0], [2.214, -8.517, 0.0], [0.0, 0.0, 27.015]], "elements": ["Mo", "Mo", "Mo", "Mo", "B", "B", "B", "B", "Mo", "Mo", "Mo", "Mo", "B", "B", "B", "B", "Mo", "Mo", "Mo", "Mo", "B", "B", "B", "B", "Mo", "Mo", "Mo", "Mo", "B", "B", "B", "B", "Mo", "Mo", "Mo", "Mo", "B", "B", "B", "B", "Mo", "Mo", "Mo", "Mo", "B", "B", "B", "B", "Mo", "Mo", "Mo", "Mo", "B", "B", "B", "B", "Mo", "Mo", "Mo", "Mo", "B", "B", "B", "B", "Au", "Au", "Au", "Au", "Au", "Au", "Au", "Au", "Au", "Au", "Au", "Au", "Au", "Au", "Au", "Au", "Au", "Au", "Au", "Au", "Au", "Au", "Au", "Au", "Au", "Au", "Au", "Au", "Au", "Au", "Au", "Au", "Au", "Au", "Au", "Au"], "positions_angstrom": [[-2.713, -9.8, 5.65], [-3.82, -5.542, 5.65], [-2.713, -2.976, 5.649], [-1.606, -7.235, 5.649], [-0.396, -9.177, 5.5], [-1.502, -4.918, 5.5], [-5.03, -3.6, 5.5], [-3.923, -7.859, 5.5], [-4.807, -11.476, 6.621], [-5.914, -7.217, 6.621], [-0.62, -1.301, 6.621], [0.487, -5.56, 6.621], [-0.584, -3.583, 6.202], [0.523, -7.842, 6.202], [-4.84, -9.194, 6.207], [-5.947, -4.935, 6.207], [-4.369, -3.427, 7.715], [-3.262, -7.685, 7.715], [-1.057, -9.35, 7.715], [-2.164, -5.091, 7.715], [-1.995, -2.796, 7.713], [-0.888, -7.054, 7.713], [-3.433, -9.981, 7.712], [-4.539, -5.722, 7.712], [-5.387, -9.356, 8.771], [-6.494, -5.098, 8.771], [-0.039, -3.42, 8.771], [1.068, -7.679, 8.771], [-1.274, -1.468, 8.771], [-0.167, -5.726, 8.771], [-4.153, -11.309, 8.771], [-5.26, -7.05, 8.771], [-2.739, -9.808, 9.926], [-3.847, -5.556, 9.923], [-2.688, -2.958, 9.927], [-1.581, -7.23, 9.918], [-0.339, -9.18, 9.916], [-1.453, -4.922, 9.923], [-5.079, -3.601, 9.934], [-3.981, -7.857, 9.923], [-4.85, -11.477, 10.968], [-5.988, -7.231, 10.962], [-0.558, -1.285, 10.963], [0.538, -5.562, 10.954], [-0.74, -3.598, 10.968], [0.387, -7.856, 10.944], [-4.709, -9.174, 10.957], [-5.796, -4.926, 10.994], [-4.385, -3.432, 12.115], [-3.314, -7.677, 12.092], [-0.988, -9.332, 12.09], [-2.146, -5.092, 12.085], [-2.036, -2.781, 12.264], [-0.974, -7.045, 12.265], [-3.342, -9.974, 12.255], [-4.527, -5.72, 12.22], [-5.392, -9.377, 13.056], [-6.573, -5.103, 13.096], [0.003, -3.452, 13.046], [1.082, -7.64, 13.029], [-1.228, -1.487, 13.219], [-0.135, -5.723, 13.17], [-4.171, -11.32, 13.156], [-5.287, -7.005, 13.197], [-0.301, -2.267, 15.385], [-2.825, -3.882, 14.601], [-1.716, -6.508, 14.695], [-0.176, -8.958, 15.028], [-5.184, -5.254, 15.385], [-4.169, -7.819, 15.012], [-2.556, -10.199, 14.517], [0.716, -5.071, 15.284], [-4.94, -11.608, 15.252], [0.064, -0.539, 17.452], [-2.537, -2.05, 17.313], [-1.009, -4.384, 17.313], [0.471, -6.911, 17.305], [-5.003, -3.336, 17.302], [-3.352, -5.882, 17.311], [-2.05, -8.335, 17.04], [-6.024, -7.257, 17.335], [-4.576, -9.646, 17.275], [-0.461, -2.504, 19.465], [-3.008, -3.924, 19.465], [-1.421, -6.29, 19.465], [0.166, -8.656, 19.465], [-5.554, -5.343, 19.465], [-3.968, -7.709, 19.465], [-2.381, -10.075, 19.465], [1.126, -4.87, 19.465], [-4.928, -11.495, 19.465], [0.019, -0.611, 21.515], [-2.528, -2.031, 21.515], [-0.941, -4.397, 21.515], [0.646, -6.763, 21.515], [-5.074, -3.45, 21.515], [-3.488, -5.816, 21.515], [-1.901, -8.182, 21.515], [-6.034, -7.236, 21.515], [-4.448, -9.602, 21.515]]}, "structure_relaxed_by_DFT": {"cell_angstrom": [[-7.64, -4.259, 0.0], [2.214, -8.517, 0.0], [0.0, 0.0, 27.015]], "elements": ["Mo", "Mo", "Mo", "Mo", "B", "B", "B", "B", "Mo", "Mo", "Mo", "Mo", "B", "B", "B", "B", "Mo", "Mo", "Mo", "Mo", "B", "B", "B", "B", "Mo", "Mo", "Mo", "Mo", "B", "B", "B", "B", "Mo", "Mo", "Mo", "Mo", "B", "B", "B", "B", "Mo", "Mo", "Mo", "Mo", "B", "B", "B", "B", "Mo", "Mo", "Mo", "Mo", "B", "B", "B", "B", "Mo", "Mo", "Mo", "Mo", "B", "B", "B", "B", "Au", "Au", "Au", "Au", "Au", "Au", "Au", "Au", "Au", "Au", "Au", "Au", "Au", "Au", "Au", "Au", "Au", "Au", "Au", "Au", "Au", "Au", "Au", "Au", "Au", "Au", "Au", "Au", "Au", "Au", "Au", "Au", "Au", "Au", "Au", "Au"], "positions_angstrom": [[-2.713, -9.8, 5.65], [-3.82, -5.542, 5.65], [-2.713, -2.976, 5.649], [-1.606, -7.235, 5.649], [-0.396, -9.177, 5.5], [-1.502, -4.918, 5.5], [-5.03, -3.6, 5.5], [-3.923, -7.859, 5.5], [-4.807, -11.476, 6.621], [-5.914, -7.217, 6.621], [-0.62, -1.301, 6.621], [0.487, -5.56, 6.621], [-0.584, -3.583, 6.202], [0.523, -7.842, 6.202], [-4.84, -9.194, 6.207], [-5.947, -4.935, 6.207], [-4.369, -3.427, 7.715], [-3.262, -7.685, 7.715], [-1.057, -9.35, 7.715], [-2.164, -5.091, 7.715], [-1.995, -2.796, 7.713], [-0.888, -7.054, 7.713], [-3.433, -9.981, 7.712], [-4.539, -5.722, 7.712], [-5.387, -9.356, 8.771], [-6.494, -5.098, 8.771], [-0.039, -3.42, 8.771], [1.068, -7.679, 8.771], [-1.274, -1.468, 8.771], [-0.167, -5.726, 8.771], [-4.153, -11.309, 8.771], [-5.26, -7.05, 8.771], [-2.728, -9.811, 9.91], [-3.845, -5.557, 9.916], [-2.691, -2.962, 9.918], [-1.591, -7.23, 9.905], [-0.345, -9.177, 9.911], [-1.455, -4.922, 9.921], [-5.08, -3.602, 9.915], [-3.979, -7.861, 9.912], [-4.844, -11.484, 10.946], [-5.977, -7.226, 10.954], [-0.569, -1.295, 10.945], [0.538, -5.566, 10.938], [-0.729, -3.598, 10.961], [0.384, -7.851, 10.93], [-4.703, -9.184, 10.945], [-5.799, -4.931, 10.977], [-4.41, -3.42, 12.081], [-3.328, -7.665, 12.065], [-0.976, -9.346, 12.08], [-2.121, -5.103, 12.078], [-2.054, -2.795, 12.311], [-0.984, -7.06, 12.312], [-3.345, -9.96, 12.266], [-4.511, -5.705, 12.246], [-5.403, -9.371, 13.032], [-6.575, -5.103, 13.066], [0.014, -3.45, 13.029], [1.093, -7.652, 12.996], [-1.236, -1.482, 13.216], [-0.15, -5.742, 13.19], [-4.156, -11.299, 13.148], [-5.276, -6.99, 13.21], [-0.416, -2.168, 15.307], [-2.874, -3.781, 14.605], [-1.771, -6.32, 14.848], [-0.254, -8.758, 15.043], [-5.165, -5.297, 15.314], [-4.11, -7.872, 14.978], [-2.526, -10.217, 14.6], [0.748, -5.04, 15.265], [-4.951, -11.601, 15.215], [0.055, -0.535, 17.362], [-2.59, -2.034, 17.198], [-1.049, -4.346, 17.211], [0.451, -6.896, 17.226], [-5.025, -3.353, 17.212], [-3.38, -5.858, 17.257], [-2.097, -8.31, 17.069], [-6.07, -7.25, 17.211], [-4.604, -9.64, 17.194], [-0.481, -2.506, 19.326], [-3.028, -3.926, 19.326], [-1.441, -6.292, 19.326], [0.146, -8.658, 19.326], [-5.575, -5.345, 19.326], [-3.988, -7.711, 19.326], [-2.401, -10.077, 19.326], [1.105, -4.872, 19.326], [-4.948, -11.497, 19.326], [-0.001, -0.614, 21.376], [-2.548, -2.033, 21.376], [-0.961, -4.399, 21.376], [0.626, -6.765, 21.376], [-5.095, -3.453, 21.376], [-3.508, -5.819, 21.376], [-1.921, -8.184, 21.376], [-6.055, -7.238, 21.376], [-4.468, -9.604, 21.376]]}, "run_times": ["search of a film's placings with PET-MAD (100 atoms): 78 s on 16 vCPUs (AMD EPYC).", "r²SCAN+rVV10 relaxation of a slab, 5 runs (36 to 100 atoms): 53 to 410 s each on 16 vCPUs (AMD EPYC, Intel Xeon)."]}